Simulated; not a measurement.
{"formula": "LiLa2RuO6", "space_group": "P2_1/c", "property": "infrared spectrum", "method": {"name": "r²SCAN, from the harmonic vibrations at Γ and the Born charges, with those charges from Berry phases, and with the electronic permittivity in HSE06", "program": "dft", "known_error": "In our tests of r²SCAN on 200 measured infrared and Raman lines of 41 crystals, half of the frequencies were within 1.6% and nine in ten within 7%, soft ones worst, but no intensity was compared with a measurement; none of those tests was on a magnet."}, "notes": ["In our tests HSE06's electronic permittivity was 5% below the measured one in MnO, and 7 to 25% below PBEsol+U's in four oxides.", "By symmetry, the optical modes are 12Ag + 12Bg, seen in Raman spectra alone; and 17Au + 16Bu, seen in infrared spectra alone.", "Only a few kinds of bond are examined in naming a mode's motion, so it may also stretch others.", "The magnetic order has less symmetry than the atoms, and the modes are averaged over its domains, so any splitting that it causes is left out.", "The lines are at their harmonic, transverse frequencies. Stability away from Γ wasn't calculated. Intensities are areas, averaged over directions and for a mole of the formula as it's written. A relative one has the largest as 100, and is null where symmetry forbids the line. Brackets give the direction of the field that is absorbed. Only the main shares of the kinetic energy are given.", "The remaining notes are on the crystal's structure and ground state.", "r²SCAN can choose the wrong magnetic order, or give one to a crystal that really has none."], "caution": "Some of these results are doubtful; see the notes after them.", "values": {"infrared_active_lines": 33, "strongest_line_cm-1": 366, "its_intensity_km_per_mol": 945, "total_intensity_km_per_mol": 10344, "highest_polar_longitudinal_frequency_cm-1": 689, "lines": [{"frequency_cm-1": 76, "symmetry": "Au (∥ b)", "relative_intensity": 0, "raman_active": false, "kinetic_energy": "La 85%"}, {"frequency_cm-1": 89, "symmetry": "Ag", "relative_intensity": null, "raman_active": true, "kinetic_energy": "La 94%"}, {"frequency_cm-1": 95, "symmetry": "Bg", "relative_intensity": null, "raman_active": true, "kinetic_energy": "La 96%"}, {"frequency_cm-1": 103, "symmetry": "Au (∥ b)", "relative_intensity": 0, "raman_active": false, "kinetic_energy": "La 76%, Ru 19%"}, {"frequency_cm-1": 107, "symmetry": "Bu (⊥ b)", "relative_intensity": 1, "raman_active": false, "kinetic_energy": "La 71%, Ru 22%"}, {"frequency_cm-1": 129, "symmetry": "Ag", "relative_intensity": null, "raman_active": true, "kinetic_energy": "La 76%, O 24%", "motion": "stretches La–O"}, {"frequency_cm-1": 135, "symmetry": "Ag", "relative_intensity": null, "raman_active": true, "kinetic_energy": "La 97%"}, {"frequency_cm-1": 141, "symmetry": "Bg", "relative_intensity": null, "raman_active": true, "kinetic_energy": "La 97%"}, {"frequency_cm-1": 153, "symmetry": "Bu (⊥ b)", "relative_intensity": 73, "raman_active": false, "kinetic_energy": "La 38%, O 33%, Ru 29%", "motion": "shifts RuO₆ groups"}, {"frequency_cm-1": 157, "symmetry": "Au (∥ b)", "relative_intensity": 60, "raman_active": false, "kinetic_energy": "Ru 39%, La 33%, O 28%", "motion": "shifts RuO₆ groups"}, {"frequency_cm-1": 157, "symmetry": "Bg", "relative_intensity": null, "raman_active": true, "kinetic_energy": "La 62%, O 38%"}, {"frequency_cm-1": 157, "symmetry": "Bu (⊥ b)", "relative_intensity": 58, "raman_active": false, "kinetic_energy": "Ru 38%, La 35%, O 27%", "motion": "shifts RuO₆ groups"}, {"frequency_cm-1": 172, "symmetry": "Bu (⊥ b)", "relative_intensity": 18, "raman_active": false, "kinetic_energy": "O 36%, Ru 32%, La 31%", "motion": "shifts RuO₆ groups"}, {"frequency_cm-1": 175, "symmetry": "Bg", "relative_intensity": null, "raman_active": true, "kinetic_energy": "O 82%, La 18%", "motion": "turns RuO₆ groups"}, {"frequency_cm-1": 177, "symmetry": "Au (∥ b)", "relative_intensity": 8, "raman_active": false, "kinetic_energy": "La 35%, O 35%, Ru 29%", "motion": "shifts RuO₆ groups"}, {"frequency_cm-1": 187, "symmetry": "Au (∥ b)", "relative_intensity": 6, "raman_active": false, "kinetic_energy": "Ru 69%, O 28%", "motion": "shifts RuO₆ groups"}, {"frequency_cm-1": 189, "symmetry": "Ag", "relative_intensity": null, "raman_active": true, "kinetic_energy": "O 73%, La 27%", "motion": "turns RuO₆ groups"}, {"frequency_cm-1": 197, "symmetry": "Bg", "relative_intensity": null, "raman_active": true, "kinetic_energy": "O 91%", "motion": "turns RuO₆ groups"}, {"frequency_cm-1": 241, "symmetry": "Ag", "relative_intensity": null, "raman_active": true, "kinetic_energy": "O 98%", "motion": "turns RuO₆ groups"}, {"frequency_cm-1": 278, "symmetry": "Ag", "relative_intensity": null, "raman_active": true, "kinetic_energy": "O 97%", "motion": "turns RuO₆ groups"}, {"frequency_cm-1": 278, "symmetry": "Au (∥ b)", "relative_intensity": 3, "raman_active": false, "kinetic_energy": "O 92%", "motion": "bends RuO₆ groups"}, {"frequency_cm-1": 280, "symmetry": "Bu (⊥ b)", "relative_intensity": 3, "raman_active": false, "kinetic_energy": "Li 50%, O 48%"}, {"frequency_cm-1": 281, "symmetry": "Bg", "relative_intensity": null, "raman_active": true, "kinetic_energy": "O 86%", "motion": "turns RuO₆ groups"}, {"frequency_cm-1": 290, "symmetry": "Au (∥ b)", "relative_intensity": 0, "raman_active": false, "kinetic_energy": "O 70%, Li 24%", "motion": "bends RuO₆ groups"}, {"frequency_cm-1": 293, "symmetry": "Au (∥ b)", "relative_intensity": 68, "raman_active": false, "kinetic_energy": "Li 80%, O 16%"}, {"frequency_cm-1": 304, "symmetry": "Bu (⊥ b)", "relative_intensity": 33, "raman_active": false, "kinetic_energy": "O 79%", "motion": "bends RuO₆ groups"}, {"frequency_cm-1": 308, "symmetry": "Au (∥ b)", "relative_intensity": 2, "raman_active": false, "kinetic_energy": "Li 55%, O 41%"}, {"frequency_cm-1": 314, "symmetry": "Bu (⊥ b)", "relative_intensity": 68, "raman_active": false, "kinetic_energy": "Li 72%, O 27%"}, {"frequency_cm-1": 315, "symmetry": "Bu (⊥ b)", "relative_intensity": 46, "raman_active": false, "kinetic_energy": "Li 50%, O 47%"}, {"frequency_cm-1": 329, "symmetry": "Au (∥ b)", "relative_intensity": 14, "raman_active": false, "kinetic_energy": "O 72%, Li 16%", "motion": "bends RuO₆ groups"}, {"frequency_cm-1": 332, "symmetry": "Bu (⊥ b)", "relative_intensity": 49, "raman_active": false, "kinetic_energy": "O 66%, Ru 29%", "motion": "bends RuO₆ groups"}, {"frequency_cm-1": 342, "symmetry": "Ag", "relative_intensity": null, "raman_active": true, "kinetic_energy": "O 99%", "motion": "bends RuO₆ groups"}, {"frequency_cm-1": 360, "symmetry": "Au (∥ b)", "relative_intensity": 75, "raman_active": false, "kinetic_energy": "O 63%, Ru 28%", "motion": "bends RuO₆ groups"}, {"frequency_cm-1": 366, "symmetry": "Au (∥ b)", "relative_intensity": 15, "raman_active": false, "kinetic_energy": "Li 81%, O 16%"}, {"frequency_cm-1": 366, "symmetry": "Bu (⊥ b)", "relative_intensity": 100, "raman_active": false, "kinetic_energy": "O 62%, Li 24%", "motion": "bends RuO₆ groups"}, {"frequency_cm-1": 373, "symmetry": "Bg", "relative_intensity": null, "raman_active": true, "kinetic_energy": "O 97%", "motion": "bends RuO₆ groups"}, {"frequency_cm-1": 373, "symmetry": "Bu (⊥ b)", "relative_intensity": 88, "raman_active": false, "kinetic_energy": "O 59%, Ru 24%, Li 17%", "motion": "bends RuO₆ groups"}, {"frequency_cm-1": 381, "symmetry": "Bu (⊥ b)", "relative_intensity": 27, "raman_active": false, "kinetic_energy": "Li 49%, O 38%"}, {"frequency_cm-1": 395, "symmetry": "Au (∥ b)", "relative_intensity": 24, "raman_active": false, "kinetic_energy": "O 81%", "motion": "bends RuO₆ groups"}, {"frequency_cm-1": 403, "symmetry": "Ag", "relative_intensity": null, "raman_active": true, "kinetic_energy": "O 100%", "motion": "bends RuO₆ groups"}, {"frequency_cm-1": 407, "symmetry": "Bg", "relative_intensity": null, "raman_active": true, "kinetic_energy": "O 99%", "motion": "bends RuO₆ groups"}, {"frequency_cm-1": 410, "symmetry": "Ag", "relative_intensity": null, "raman_active": true, "kinetic_energy": "O 100%", "motion": "bends RuO₆ groups"}, {"frequency_cm-1": 431, "symmetry": "Bu (⊥ b)", "relative_intensity": 4, "raman_active": false, "kinetic_energy": "O 90%", "motion": "bends RuO₆ groups"}, {"frequency_cm-1": 434, "symmetry": "Au (∥ b)", "relative_intensity": 3, "raman_active": false, "kinetic_energy": "O 90%", "motion": "bends RuO₆ groups"}, {"frequency_cm-1": 464, "symmetry": "Bg", "relative_intensity": null, "raman_active": true, "kinetic_energy": "O 100%", "motion": "bends RuO₆ groups"}, {"frequency_cm-1": 520, "symmetry": "Ag", "relative_intensity": null, "raman_active": true, "kinetic_energy": "O 100%", "motion": "stretches Ru–O antisymmetrically"}, {"frequency_cm-1": 533, "symmetry": "Ag", "relative_intensity": null, "raman_active": true, "kinetic_energy": "O 100%", "motion": "stretches Ru–O antisymmetrically"}, {"frequency_cm-1": 538, "symmetry": "Bg", "relative_intensity": null, "raman_active": true, "kinetic_energy": "O 100%", "motion": "stretches Ru–O antisymmetrically"}, {"frequency_cm-1": 547, "symmetry": "Bu (⊥ b)", "relative_intensity": 16, "raman_active": false, "kinetic_energy": "O 80%", "motion": "stretches Ru–O antisymmetrically"}, {"frequency_cm-1": 550, "symmetry": "Au (∥ b)", "relative_intensity": 77, "raman_active": false, "kinetic_energy": "O 82%", "motion": "stretches Ru–O antisymmetrically"}, {"frequency_cm-1": 561, "symmetry": "Bu (⊥ b)", "relative_intensity": 86, "raman_active": false, "kinetic_energy": "O 83%", "motion": "stretches Ru–O antisymmetrically"}, {"frequency_cm-1": 567, "symmetry": "Au (∥ b)", "relative_intensity": 1, "raman_active": false, "kinetic_energy": "O 79%, Ru 16%", "motion": "stretches Ru–O antisymmetrically"}, {"frequency_cm-1": 570, "symmetry": "Bu (⊥ b)", "relative_intensity": 64, "raman_active": false, "kinetic_energy": "O 81%", "motion": "stretches Ru–O antisymmetrically"}, {"frequency_cm-1": 610, "symmetry": "Bg", "relative_intensity": null, "raman_active": true, "kinetic_energy": "O 99%", "motion": "stretches Ru–O antisymmetrically"}, {"frequency_cm-1": 619, "symmetry": "Au (∥ b)", "relative_intensity": 2, "raman_active": false, "kinetic_energy": "O 77%, Ru 19%", "motion": "stretches Ru–O antisymmetrically"}, {"frequency_cm-1": 670, "symmetry": "Bg", "relative_intensity": null, "raman_active": true, "kinetic_energy": "O 100%", "motion": "stretches Ru–O symmetrically"}, {"frequency_cm-1": 684, "symmetry": "Ag", "relative_intensity": null, "raman_active": true, "kinetic_energy": "O 100%", "motion": "stretches Ru–O symmetrically"}]}, "structure": {"cell": {"a": 5.548, "b": 5.648, "c": 9.599, "beta": 125.25}, "sites": [["Li", "2a", 0, 0, 0], ["La", "4e", 0.2404, 0.047, 0.7489], ["Ru", "2d", 0.5, 0, 0.5], ["O", "4e", 0.1769, 0.1981, 0.4589], ["O", "4e", 0.2604, 0.7184, 0.4565], ["O", "4e", 0.338, 0.0195, 0.2582]], "relaxed_in": "r²SCAN", "starting_structure": "a measured one from the Crystallography Open Database"}, "ground_state": {"method": "r²SCAN", "program": "dft", "energy_above_hull_meV_per_atom": 0, "magnetic_order": "antiferromagnetic"}, "notes_on_the_results": {"notes": ["The second strongest line, at 373 cm⁻¹, is 88% as strong as the strongest, so a small error could make them change places.", "The Born charges, as means over directions and each element's atoms, are 1.51 for Li, 4.29 for La, 5.24 for Ru and −2.56 for O. A line's dipole needn't follow from the mean Born charges, since their principal values run from −3.76 to −1.73 for O.", "The remaining notes are on the crystal's structure and ground state.", "Without a U, the gap in r²SCAN of a compound with moments on an open d shell can be several times too narrow.", "The ground state leaves out spin–orbit coupling, which is strong on Ru, and can change or remove the moments, and with them the order and any gap."]}, "run_times": {"this_property": ["r²SCAN finite-difference Γ-point phonons with their ground state (40 atoms, 48 k-points, spin-polarised): 36 min on 16 vCPUs (AMD EPYC).", "r²SCAN single point with Berry-phase polarisation, 61 runs (40 atoms, 5×5×5 k-mesh, spin-polarised): 43 s to 2.8 min each on 16 vCPUs (AMD EPYC), summing to 2.2 h.", "HSE06 single point (40 atoms, 16 k-points, spin-polarised): 62 s on 16 vCPUs (AMD EPYC).", "HSE06 DFPT permittivity and Born charges with their ground state (40 atoms, 16 k-points, further k-points of its own for the field's response, spin-polarised): 18 min on 32 vCPUs (AMD EPYC).", "Together these used 54 vCPU-hours."]}}